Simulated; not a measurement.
{"formula": "CoNi", "space_group": "P4/mmm", "property": "surface energy and work function", "of": {"face": "(1 0 1)", "termination": "CoNi, with CoNi at 2.01 Å beneath it as cut"}, "method": {"name": "r²SCAN on a slab", "program": "dft", "known_error": "In our r²SCAN tests on four faces of Fe and Ni, work functions were 0.25 to 1.0 eV too low, and Fe's mean surface energy matched measurement; other magnets' are untested."}, "notes": ["The slab was started in the crystal's magnetic order, and no other was tried at the face.", "The surface stress is rough: in our test on one face of a metal, it went from 0.8 to 1.9 N/m with the mesh and the thickness.", "The moments are sizes, for each element's outermost atoms, however deep those lie. Each is within a sphere whose radius is about 0.4 of its atom's shortest bond, so a change in that bond at the face changes the value by that alone.", "The cut breaks 37.9 Co–Ni (2.49 Å), 9.5 Co–Co (2.43 Å) and 9.5 Ni–Ni (2.43 Å) bonds per nm², for the two new faces together.", "The slab is bare and stoichiometric. A learned potential (PET-OMat) chose its cut and starting positions, from which r²SCAN relaxed it. A reconstruction may have been missed, and no other thickness was tried.", "The remaining notes are on the crystal's structure and ground state.", "r²SCAN puts the magnetic metals Cr, Fe and Co too low in energy beside many of their compounds, so one that has been made can seem unstable, most of all where that element is among its competing phases.", "r²SCAN can give a metal moments that are too large, or that the real one lacks, and can choose the wrong order."], "structure": {"cell": {"a": 2.43, "c": 3.602}, "sites": [["Co", "1a", 0, 0, 0], ["Ni", "1d", 0.5, 0.5, 0.5]], "relaxed_in": "r²SCAN", "starting_structure": "a calculated one from the Alexandria database", "slab": {"atoms": 14, "thickness_A": 14.1, "surface_cell": {"a": 2.43, "b": 4.34, "gamma": 90.0}}}, "values": {"surface_energy_J_per_m2": 2.28, "work_function_eV": 5.0, "tensile_surface_stress_averaged_over_directions_N_per_m": 2.2, "outer_atoms_move_out_from_slab_middle_A": {"Co": -0.06, "Ni": -0.03}, "moment_within_spheres_of_topmost_atoms_μB": {"Co": 2.05, "Ni": 0.81}, "their_moment_within_spheres_in_the_crystal_μB": {"Co": 2.0, "Ni": 0.78}}, "ground_state": {"method": "r²SCAN", "program": "dft", "energy_above_hull_meV_per_atom": 12, "magnetic_order": "ferromagnetic"}, "notes_on_the_results": {"notes": ["The remaining notes are on the crystal's structure and ground state.", "The crystal lies 12 meV per atom above another structure of this formula, one from our own calculations in space group Pmma."]}, "run_times": {"this_property": ["The learned potential PET-OMat, first guess at the structure, which DFT may not use (2 atoms): 7 s on 4 vCPUs (AMD EPYC).", "The learned potential PET-OMat, screening and relaxations of candidate slabs, 3 runs (at most 96 atoms): from 20 s (1 face) to 54 s (12 faces) on 16 vCPUs (AMD EPYC), summing to 1.8 min.", "r²SCAN relaxation in a fixed cell, 4 runs (spin-polarised, cell with vacuum): from 22 s (8 atoms, 225 k-points, 4 steps) to 46 s (24 atoms, 75 k-points, 5 steps) on 16 vCPUs (AMD EPYC), summing to 2.3 min.", "r²SCAN single point, 3 runs (spin-polarised, cell with vacuum): from 39 s (14 atoms, 299 k-points) to 70 s (24 atoms, 184 k-points) on 16 vCPUs (AMD EPYC), summing to 2.6 min.", "r²SCAN single point, 5 runs (spin-polarised): from 23 s (2 atoms, 9,522 k-points) to 70 s (8 atoms, 529 k-points, cell with vacuum) on 4 vCPUs (AMD EPYC), summing to 3.7 min.", "Together these used 2.0 vCPU-hours.", "These runs were for 4 cuts of its faces together."]}}